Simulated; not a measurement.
{"formula": "KLaMnWO6", "space_group": "P2_1", "property": "orbital make-up of the electronic states", "method": {"name": "r²SCAN+U (U = 1.7 eV on Mn and 3 eV on W), with Löwdin's projections of the states", "program": "our DFT code", "known_error": "In our tests on eleven compounds of Cr to Ni, VASP's U, which acts on other orbitals than our DFT code's, gave the d states 1 to 9 points more of the valence edge, in one made the lowest empty state another band's, and moved the d states' centre up by up to 0.4 eV and the anion's p down by up to 0.6 in the five where those were compared, while another choice of orbitals often changes a share by 10 to 60% of itself."}, "notes": ["Our DFT code projects the states on free atoms' orbitals, made orthogonal by Löwdin's method, and our own script averages over energy, so counts and shares are approximate.", "A shell's centre is the mean energy of the middle 80% of its filled states, over all its element's atoms, and its marks are the means around their 10% and 90% points. Its count includes its share of the bonds, so a formally empty shell has one too.", "What a shell has below the lowest energy that is counted, as in the 2s bands of N, O and F, is left out, so its count can be short.", "Energies are from the valence-band top, and states are counted down to −12 eV, or −17 for K 3p. A shell may have gaps between its marks, so its centre is a mean and needn't be a level. Weight in a distant band can pull a mark far out, and the centre too.", "The U lowers the filled states of the shell that it acts on and raises the empty ones, so these figures depend on its size.", "The shares of the highest filled and the lowest empty state are means over any states that are degenerate with them. Those within 0.3 eV can differ, since a flatter band nearby can outweigh that state.", "The rest of the states lies in shells that aren't named, such as most elements' outer s, or in no orbital, as between the atoms. Most metals' empty p shells aren't projected on, so their neighbours' counts and shares take in part of that weight.", "The d shell of La is wide enough to take in part of the neighbours' states, so its weight in the filled states can be too high.", "The f shell of La is empty in the free atom, so its count is mixed in from other states, and its weight in the filled states depends much on the projection.", "r²SCAN puts the empty f levels of La too low, so their share of the lowest empty states can be too high.", "These states are calculated without spin–orbit coupling, which would split W 5d.", "The remaining notes are on the crystal's structure and ground state.", "In our tests on oxides of divalent Mn or Ni, the gap in r²SCAN with a U was mostly too narrow, by up to 1.8 eV.", "r²SCAN+U can choose the wrong magnetic order, or give one to a crystal that really has none."], "caution": "The crystal's structure or ground state is in some doubt; see the notes after the results.", "structure": {"cell": {"a": 5.666, "b": 5.655, "c": 8.153, "beta": 90.43}, "sites": [["K", "2a", 0.2416, 0, 0], ["La", "2a", 0.2467, 0.9657, 0.4992], ["Mn", "2a", 0.2558, 0.4869, 0.7571], ["W", "2a", 0.2441, 0.4912, 0.2463], ["O", "2a", 0.0095, 0.7794, 0.754], ["O", "2a", 0.043, 0.7581, 0.2438], ["O", "2a", 0.1806, 0.5067, 0.4947], ["O", "2a", 0.2926, 0.4888, 0.024], ["O", "2a", 0.4651, 0.2392, 0.3029], ["O", "2a", 0.4952, 0.2078, 0.6962]], "relaxed_in": "r²SCAN+U (U = 1.7 eV on Mn and 3 eV on W)", "starting_structure": "a calculated one from the Alexandria database"}, "values": {"filled_shells": {"K 3p": {"electrons_per_atom": 6.0, "centre_eV": -12.74, "lower_mark_eV": -12.8, "upper_mark_eV": -12.7}, "La 5d": {"electrons_per_atom": 1.1, "centre_eV": -3.69, "lower_mark_eV": -5.8, "upper_mark_eV": -1.8}, "La 4f": {"electrons_per_atom": 0.2, "centre_eV": -2.66, "lower_mark_eV": -5.0, "upper_mark_eV": -1.4}, "Mn 3d": {"electrons_per_atom": 5.1, "centre_eV": -2.18, "lower_mark_eV": -4.8, "upper_mark_eV": -0.1}, "W 5d": {"electrons_per_atom": 3.0, "centre_eV": -5.3, "lower_mark_eV": -6.1, "upper_mark_eV": -3.7}, "O 2p": {"electrons_per_atom": 4.9, "centre_eV": -3.36, "lower_mark_eV": -5.7, "upper_mark_eV": -1.5}}, "shares_within_0.3_eV_of_the_valence_band_top_percent": {"Mn 3d": 52, "O 2p": 39, "W 5d": 3, "the rest": 5}, "shares_within_0.3_eV_of_the_conduction_band_bottom_percent": {"W 5d": 58, "O 2p": 21, "Mn 3d": 6, "La 5d": 5, "La 4f": 3, "the rest": 7}, "shares_of_the_highest_filled_state_percent": {"Mn 3d": 51, "O 2p": 41, "W 5d": 2, "the rest": 5}, "shares_of_the_lowest_empty_state_percent": {"W 5d": 58, "O 2p": 16, "Mn 3d": 8, "La 5d": 8, "La 4f": 4, "the rest": 6}}, "ground_state": {"method": "r²SCAN+U", "program": "our DFT code", "energy_above_hull_meV_per_atom": 0, "magnetic_order": "antiferromagnetic"}, "notes_on_the_results": {"notes": ["The highest energy at which K 3p holds most of the states is −12.64 eV, and the next band begins 5.95 eV above that.", "The remaining notes are on the crystal's structure and ground state.", "In rougher runs, whose k-points may differ, another magnetic order lies only 1.8 meV per Mn above the one that is given, and has a gap in r²SCAN+U that is about 0.4 eV narrower."]}, "run_times": {"this_property": ["Our DFT code, r²SCAN+U single point with density of states (40 atoms, 45 k-points, 360-point k-mesh for the density of states, spin-polarised): 11 min on 16 vCPUs (Intel Xeon)."]}}